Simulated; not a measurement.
{"formula": "C14H20Se4", "space_group": "P2_1/c", "property": "electric field gradients and quadrupole couplings", "method": {"name": "r²SCAN+rVV10", "program": "dft", "known_error": "In our tests on 74 crystals, 83 quadrupole couplings of various elements lay typically 10% from the measured ones, and within 25% four times in five, though small ones can be far off."}, "notes": ["The gradients are for atoms at rest. Vzz is the tensor's principal value of largest size. A coupling is the size of eQVzz/h, for the isotope's tabulated quadrupole moment Q (Stone, IAEA, INDC(NDS)-0833, 2021). A site's number counts its element's sites in the structure's order.", "Our tests had no ²H. Where water or a CH₃, NH₃ or NH₄ group turns, a measured coupling is an average, and can be far smaller.", "The remaining notes are on the crystal's structure and ground state.", "In a crystal of molecules, the gap in r²SCAN+rVV10 was typically 35 to 45% narrower than by G₀W₀ in our tests."], "caution": "Some of these results are doubtful; see the notes after them.", "structure": {"cell": {"a": 4.494, "b": 17.211, "c": 10.164, "beta": 89.75}, "sites": [["C", "4e", 0.0193, 0.1929, 0.5032], ["C", "4e", 0.0368, 0.0758, 0.3575], ["C", "4e", 0.0492, 0.533, 0.6932], ["C", "4e", 0.2179, 0.1319, 0.4416], ["C", "4e", 0.2337, 0.0202, 0.2788], ["C", "4e", 0.4535, 0.6622, 0.6986], ["C", "4e", 0.4115, 0.2041, 0.725], ["H", "4e", 0.0875, 0.7291, 0.0713], ["H", "4e", 0.0951, 0.0717, 0.7506], ["H", "4e", 0.1002, 0.6093, 0.2111], ["H", "4e", 0.0905, 0.0003, 0.8749], ["H", "4e", 0.1178, 0.5428, 0.08], ["H", "4e", 0.1508, 0.6684, 0.9323], ["H", "4e", 0.3363, 0.0997, 0.5183], ["H", "4e", 0.3711, 0.5147, 0.8455], ["H", "4e", 0.3872, 0.054, 0.2173], ["H", "4e", 0.3877, 0.1602, 0.3806], ["Se", "4e", 0.2386, 0.2299, 0.1093], ["Se", "4e", 0.2882, 0.6, 0.5754]], "relaxed_in": "r²SCAN+rVV10", "starting_structure": "a measured one from the Crystallography Open Database"}, "values": {"sites": {"C1": {"Vzz_1e21_V_per_m2": 3.17, "asymmetry": 0.21}, "C2": {"Vzz_1e21_V_per_m2": -0.56, "asymmetry": 0.69}, "C3": {"Vzz_1e21_V_per_m2": 2.83, "asymmetry": 0.25}, "C4": {"Vzz_1e21_V_per_m2": -0.66, "asymmetry": 0.88}, "C5": {"Vzz_1e21_V_per_m2": 0.59, "asymmetry": 0.99}, "C6": {"Vzz_1e21_V_per_m2": 1.79, "asymmetry": 0.29}, "C7": {"Vzz_1e21_V_per_m2": 1.82, "asymmetry": 0.29}, "H1": {"Vzz_1e21_V_per_m2": 2.7, "asymmetry": 0.04, "Vzz_axis": "towards a neighbouring C", "isotope": "2H", "quadrupole_coupling_size_MHz": 0.187, "highest_NQR_line_MHz": 0.142}, "H2": {"Vzz_1e21_V_per_m2": 2.73, "asymmetry": 0.02, "Vzz_axis": "towards a neighbouring C", "isotope": "2H", "quadrupole_coupling_size_MHz": 0.188, "highest_NQR_line_MHz": 0.142}, "H3": {"Vzz_1e21_V_per_m2": 2.68, "asymmetry": 0.04, "Vzz_axis": "towards a neighbouring C", "isotope": "2H", "quadrupole_coupling_size_MHz": 0.185, "highest_NQR_line_MHz": 0.14}, "H4": {"Vzz_1e21_V_per_m2": 2.78, "asymmetry": 0.04, "Vzz_axis": "towards a neighbouring C", "isotope": "2H", "quadrupole_coupling_size_MHz": 0.192, "highest_NQR_line_MHz": 0.146}, "H5": {"Vzz_1e21_V_per_m2": 2.72, "asymmetry": 0.03, "Vzz_axis": "towards a neighbouring C", "isotope": "2H", "quadrupole_coupling_size_MHz": 0.188, "highest_NQR_line_MHz": 0.142}, "H6": {"Vzz_1e21_V_per_m2": 2.73, "asymmetry": 0.02, "Vzz_axis": "towards a neighbouring C", "isotope": "2H", "quadrupole_coupling_size_MHz": 0.189, "highest_NQR_line_MHz": 0.143}, "H7": {"Vzz_1e21_V_per_m2": 2.72, "asymmetry": 0.02, "Vzz_axis": "towards a neighbouring C", "isotope": "2H", "quadrupole_coupling_size_MHz": 0.188, "highest_NQR_line_MHz": 0.142}, "H8": {"Vzz_1e21_V_per_m2": 2.72, "asymmetry": 0.02, "Vzz_axis": "towards a neighbouring C", "isotope": "2H", "quadrupole_coupling_size_MHz": 0.188, "highest_NQR_line_MHz": 0.142}, "H9": {"Vzz_1e21_V_per_m2": 2.71, "asymmetry": 0.03, "Vzz_axis": "towards a neighbouring C", "isotope": "2H", "quadrupole_coupling_size_MHz": 0.187, "highest_NQR_line_MHz": 0.142}, "H10": {"Vzz_1e21_V_per_m2": 2.71, "asymmetry": 0.02, "Vzz_axis": "towards a neighbouring C", "isotope": "2H", "quadrupole_coupling_size_MHz": 0.187, "highest_NQR_line_MHz": 0.142}, "Se1": {"Vzz_1e21_V_per_m2": -56.7, "asymmetry": 0.67}, "Se2": {"Vzz_1e21_V_per_m2": -56.3, "asymmetry": 0.63}}}, "ground_state": {"method": "r²SCAN+rVV10", "program": "dft", "energy_above_hull_meV_per_atom": 239, "magnetic_order": "none"}, "notes_on_the_results": {"notes": ["Where the asymmetry is near 1, Vzz's sign and axis say little.", "The remaining notes are on the crystal's structure and ground state.", "Its volume ends 5% smaller than in the measured structure from which it began. The calculation leaves out thermal and zero-point expansion."]}, "run_times": {"this_property": ["r²SCAN+rVV10 single point with electric field gradients (76 atoms, 56 k-points): 37 s on 16 vCPUs (Intel Xeon)."]}}